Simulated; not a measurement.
{"formula": "Li3Sn2", "space_group": "P2_1/m", "property": "orbital make-up of the electronic states", "method": {"name": "r²SCAN, with Löwdin's projections of the states", "program": "our DFT code", "known_error": "In our tests on 61 crystals, our DFT code and VASP agreed within 0.05 eV on a centre and 1 point on a share nine times in ten, but another choice of orbitals often changes a share by 10 to 60% of itself, and typically moves a centre by 0.1 eV, or by 0.3 for an early metal's d and 0.7 for a metal's p."}, "notes": ["Our DFT code projects the states on free atoms' orbitals, made orthogonal by Löwdin's method, and our own script averages over energy, so counts and shares are approximate.", "A shell's centre is the mean energy of the middle 80% of its filled states, over all its element's atoms, and its marks are the means around their 10% and 90% points. Its count includes its share of the bonds, so a formally empty shell has one too.", "Energies are from the Fermi level, and states are counted down to −17 eV. A shell may have gaps between its marks, so its centre is a mean and needn't be a level. Weight in a distant band can pull a mark far out, and the centre too.", "Densities of states are of both spins, and are converged to about 5%, except beside narrow peaks and in dips. Those at the Fermi level are averaged over about 0.1 eV, so beside a steep edge they take in its tail.", "The rest of the states lies in shells that aren't named, such as most elements' outer s, or in no orbital, as between the atoms. Most metals' empty p shells aren't projected on, so their neighbours' counts and shares take in part of that weight.", "These states are calculated without spin–orbit coupling, which would split Sn 5p."], "values": {"filled_shells": {"Sn 5s": {"electrons_per_atom": 1.5, "centre_eV": -7.22, "lower_mark_eV": -9.5, "upper_mark_eV": -3.0}, "Sn 5p": {"electrons_per_atom": 3.2, "centre_eV": -2.4, "lower_mark_eV": -5.8, "upper_mark_eV": -0.7}}, "states_at_the_fermi_level_per_eV_per_atom": 0.17, "mean_states_per_eV_per_atom_in_ranges_from_the_fermi_level": {"−1.5 to 0 eV": 0.31, "−0.3 to 0 eV": 0.18, "0 to 0.3 eV": 0.21, "0 to 1.5 eV": 0.24}, "shares_at_the_fermi_level_percent": {"Sn 5p": 75, "Sn 5s": 11, "the rest": 15}, "states_at_the_fermi_level_per_eV_per_atom_of_its_element": {"Sn 5s": 0.046, "Sn 5p": 0.32}}, "structure": {"cell": {"a": 4.443, "b": 4.311, "c": 10.602, "beta": 102.02}, "sites": [["Li", "2e", 0.0452, 0.25, 0.0909], ["Li", "2e", 0.6516, 0.25, 0.305], ["Li", "2e", 0.8537, 0.25, 0.7052], ["Sn", "2e", 0.2411, 0.25, 0.4841], ["Sn", "2e", 0.4515, 0.25, 0.9024]], "relaxed_in": "r²SCAN", "starting_structure": "a calculated one from the Open Quantum Materials Database"}, "ground_state": {"method": "r²SCAN", "program": "our DFT code", "energy_above_hull_meV_per_atom": 10, "magnetic_order": "none"}, "notes_on_the_results": {"notes": ["Within 1.5 eV of the Fermi level the density of states, per eV and atom and averaged over about 0.1 eV, is highest (0.48) at −1.45 eV. Within 1.5 eV of the Fermi level it is lowest (0.17) at −0.10 eV.", "The remaining notes are on the crystal's structure and ground state.", "The crystal's structure is within 0.1 Å of space group Cmcm."]}, "run_times": {"this_property": ["Our DFT code, r²SCAN single point with density of states (10 atoms, 256 k-points, 1,575-point k-mesh for the density of states): 23 s on 16 vCPUs (Intel Xeon)."]}}